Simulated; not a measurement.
{"formula": "Ba3CuTi2O8", "space_group": "C2/m", "property": "effective masses", "method": {"name": "r²SCAN without spin–orbit coupling or phonons, as the bare bands' conductivity masses, averaged over each edge's carriers at 300 K", "program": "The DFT code and BoltzTraP2 26.3.1"}, "notes": ["A carrier's mass is the harmonic mean over directions.", "The distance to the next band is the least at one k-point, among the states within 0.1 eV of the edge.", "A density-of-states mass is that of one band with both spins which would hold as many carriers.", "The moments are held in their order, which a real crystal may have lost at 300 K. Another order, even of nearly the same energy, can halve or double a heavy mass.", "Values are capped at 50 mₑ. A heavier mass is only rough, and the interpolation's noise can make it far too light.", "Coordinates of k are in the reciprocal axes of the conventional cell.", "The remaining notes are on the crystal's structure and ground state.", "r²SCAN can choose the wrong magnetic order, or give one to a crystal that really has none."], "caution": "Some of these results are doubtful; see the notes after them.", "values": {"electron_mass_mₑ": "over 50", "electron_masses_by_direction_mₑ": {"along a": "over 50", "along b": "over 50", "normal to the ab plane": "over 50"}, "electron_density_of_states_mass_mₑ": 20, "effective_density_of_conduction_states_at_300_K_per_cm3": 2.2e+21, "conduction_bottom_at": "near k = (0, 0.32, 0)", "distance_to_the_next_conduction_band_of_its_spin_eV": 2.88, "distance_to_the_conduction_bottom_of_the_other_spin_eV": 2.85, "hole_mass_mₑ": "over 50", "hole_masses_by_direction_mₑ": {"at 10° from [10−1]": "over 50", "along b": "over 50", "at 5° from [101]": "over 50"}, "hole_density_of_states_mass_mₑ": 20, "effective_density_of_valence_states_at_300_K_per_cm3": 2.3e+21, "valence_top_at": "zone-boundary point k = (0, 0, 0.5)", "distance_to_the_next_valence_band_of_its_spin_eV": 0.65, "distance_to_the_valence_top_of_the_other_spin_eV": 0.52}, "structure": {"cell": {"a": 9.805, "b": 5.928, "c": 7.457, "beta": 92.57}, "sites": [["Ba", "2a", 0, 0, 0], ["Ba", "4i", 0.3351, 0, 0.3501], ["Cu", "2c", 0, 0, 0.5], ["Ti", "4i", 0.3267, 0, 0.7798], ["O", "4i", 0.1576, 0, 0.6624], ["O", "4i", 0.3166, 0, 0.0167], ["O", "8j", 0.086, 0.2561, 0.309]], "relaxed_in": "r²SCAN", "starting_structure": "a calculated one from the Alexandria database"}, "ground_state": {"method": "r²SCAN", "program": "dft", "energy_above_hull_meV_per_atom": 76, "magnetic_order": "ferromagnetic", "kind_of_order_is_decided_in_this_method": false}, "notes_on_the_results": {"notes": ["Electrons, whose edge lies at a point near k = (0, 0.32, 0): 80 mₑ along a, 130 along b and 350 normal to the ab plane, with a harmonic mean of 130. Their density-of-states mass, that of one band with both spins which would hold as many carriers as all their valleys do, is 20.0 mₑ. At the edge's own wavevector, the next band of its spin lies 3.08 eV higher. Among the states within 0.1 eV of the edge, that vertical distance falls to about 2.88 eV. The other spin's edge lies about 2.85 eV higher.", "Holes, whose edge lies at the zone-boundary point k = (0, 0, 0.5): 170 mₑ at 10° from [10−1], 180 along b and 360 at 5° from [101], with a harmonic mean of 210. Their density-of-states mass, that of one band with both spins which would hold as many carriers as all their valleys do, is 20.3 mₑ. At the edge's own wavevector, the next band of its spin lies 0.79 eV lower. Among the states within 0.1 eV of the edge, that vertical distance falls to about 0.65 eV. The other spin's edge lies about 0.52 eV lower.", "HSE06 puts the conduction bottom near k = (0.06, 0.38, −0.04), so the electrons' masses may differ from these.", "HSE06 puts the valence top at zone-boundary point k = (1, 0, 0), so the holes' masses may differ from these.", "The gap of these bands, 1.29 eV, is well under HSE06's, 3.89, but HSE06 can overstate the gaps of such compounds, so either may be the nearer.", "The remaining notes are on the crystal's structure and ground state.", "The crystal's relaxation began in space group P-3m1 with 14 atoms in the primitive cell, and didn't keep that symmetry.", "The magnetic order is undecided, since the lowest states are too close to rank with confidence.", "Without a U, the gap in r²SCAN of a compound with moments on an open d shell can be several times too narrow."], "on_the_method": {"known_error": "We have no test on magnets or on bands as narrow as its electrons' and holes', whose masses depend strongly on the functional, and whose real carriers often hop as small polarons."}}, "run_times": {"this_property": ["r²SCAN single point with band energies, 5 runs (14 atoms, 180 k-points, spin-polarised): from 19 s (bands at 72 k-points) to 44 s (bands at 320 k-points) on 16 vCPUs (AMD EPYC), summing to 2.4 min.", "BoltzTraP2, band interpolation and Boltzmann transport (14 atoms, 2 bands, 72 irreducible k-points): 3 s on 4 vCPUs (Intel Xeon).", "Together these used 39 vCPU-minutes."]}}